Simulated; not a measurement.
{"formula": "Sc5SbTe4", "space_group": "I4/m", "property": "Mössbauer parameters", "of": {"nucleus": "121Sb"}, "method": {"name": "r²SCAN+rVV10", "program": "dft", "known_error": "In our tests its isomer shifts missed 16 measured ones by 0.5 mm/s on average, and its quadrupole couplings missed 83 measured ones of various elements, three of them Sb's, by 10% in the median."}, "notes": ["The parameters are for atoms at rest. Velocities are for the γ ray of 37.13 keV. The coupling is eQVzz, for the ground level's tabulated quadrupole moment Q of −543 mb (Stone, IAEA, INDC(NDS)-0833, 2021).", "The isomer shift is against InSb, from the density at the nucleus by a straight line that is fitted to the measured shifts of 16 sites. In our tests that line put InSb itself at +0.47 mm/s, and not at zero. How well it ranks similar crystals hasn't been tested.", "Spin–orbit coupling is left out, which can move the gradients at and beside Sb and Te. In our tests it moved some heavy elements' by next to nothing, and Bi's in Bi₂Se₃ by over half."], "structure": {"cell": {"a": 9.273, "c": 5.858}, "sites": [["Sc", "2a", 0, 0, 0], ["Sc", "8h", 0.2092, 0.4001, 0], ["Sb", "2b", 0, 0, 0.5], ["Te", "8h", 0.0968, 0.6976, 0]], "relaxed_in": "r²SCAN+rVV10", "starting_structure": "a calculated one from the Alexandria database"}, "values": {"sites": {"Sb": {"isomer_shift_mm_per_s": 1.72, "quadrupole_coupling_mm_per_s": -1.68, "Vzz_1e21_V_per_m2": 3.84, "asymmetry": 0, "Vzz_axis": "along c (towards a neighbouring Sc)"}}}, "ground_state": {"method": "r²SCAN+rVV10", "program": "dft", "energy_above_hull_meV_per_atom": 53, "magnetic_order": "none"}, "notes_on_the_results": {"notes": ["By Löwdin's projections, Sb's valence shell holds 1.58 s and 4.15 p electrons, of which the p orbital along the axis of Vzz holds 1.37 electrons, and the two across it 1.39 each on average. These counts move charge from anions to cations, so they compare only between sites with like neighbours, and to about 0.03 electron. In our tests an imbalance of under 0.2 electron followed the gradient poorly. In a few test crystals an s electron was worth about −19 mm/s of shift, and a p electron +1."]}, "run_times": {"this_property": ["r²SCAN+rVV10 single point with electric field gradients, 2 runs (10 atoms): 15 s (768 k-points) and 31 s (2,048 k-points) on 16 vCPUs (AMD EPYC).", "r²SCAN+rVV10 single point (10 atoms, 360 k-points): 13 s on 16 vCPUs (AMD EPYC).", "Together these used 16 vCPU-minutes."]}}